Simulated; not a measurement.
{"formula": "LaMg9Pt2", "space_group": "I4_1/amd", "property": "plasma frequency and Fermi velocity", "method": {"name": "r²SCAN", "program": "The DFT code and BoltzTraP2 26.3.1", "known_error": "In our tests on 28 metals, its plasma frequencies missed the measured ones by 13% in the median and were mostly too high, most of all in the magnets Fe and FeSn, at 1.7 and 2.6 times the measured."}, "notes": ["BoltzTraP2 interpolated the bands from 5515 irreducible k-points. The sums over the Fermi surface are at 300 K, without spin–orbit coupling. The plasma frequency is Drude's, unscreened. All electrons are taken to have one mean free path λ, which isn't calculated. Correlations that make electrons heavier are left out."], "values": {"plasma_frequency_eV": 2.83, "rms_fermi_velocity_1e5_m_per_s": 3.35, "resistivity_times_mean_free_path_1e-16_ohm_m2": 23.3, "lowest_plasma_frequency_eV": 2.49, "highest_plasma_frequency_eV": 2.98, "resistivity_times_mean_free_path_along_best_axis_1e-16_ohm_m2": 21.4, "resistivity_times_mean_free_path_along_worst_axis_1e-16_ohm_m2": 28.4}, "structure": {"origin_choice": 2, "cell": {"a": 11.637, "c": 7.535}, "sites": [["La", "4a", 0, 0.75, 0.125], ["Mg", "4b", 0, 0.25, 0.375], ["Mg", "32i", 0.1225, 0.0521, 0.1935], ["Pt", "8d", 0, 0, 0.5]], "relaxed_in": "r²SCAN", "starting_structure": "a calculated one from the Alexandria database"}, "ground_state": {"method": "r²SCAN", "program": "dft", "energy_above_hull_meV_per_atom": 44, "magnetic_order": "none"}, "notes_on_the_results": {"notes": ["The plasma frequency is 2.98 eV in the ab plane and 2.49 along c, with a root mean square of 2.83. On their own k-mesh, these sums have 0.58 states per eV and atom at the Fermi level.", "The resistivity times λ is 21.4 × 10⁻¹⁶ Ω m² in the ab plane and 28.4 along c, with a harmonic mean of 23.3."]}, "run_times": {"this_property": ["r²SCAN single point with band energies, 19 runs (24 atoms, 96 k-points): from 20 s (bands at 26 k-points) to 4.2 min (bands at 940 k-points) on 16 vCPUs, summing to 34 min.", "BoltzTraP2, band interpolation and Boltzmann transport, 6 runs (24 atoms, 10 bands): from 2 s (26 irreducible k-points) to 31 s (1,881 irreducible k-points) on 4 vCPUs (AMD EPYC), summing to 51 s.", "BoltzTraP2, band interpolation and Boltzmann transport (24 atoms, 10 bands, 5,515 irreducible k-points): 2.2 min on 32 vCPUs (Intel Xeon).", "Together these used 10 vCPU-hours."]}}